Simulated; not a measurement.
{"material": "amorphous SiO₂/largely crystalline HfO₂ with an oxide layer of 50% Gd and 50% Ti", "family": "dipole layers between amorphous silica and largely crystalline hafnia", "design": {"dopant": "Gd", "codopant": "Ti", "share": 50}, "added_cations_1e14_per_cm2": {"Gd": 3.63, "Ti": 3.63}, "method": "Learned potentials made this structure. NEP89 quenched the two films, and PET-MAD relaxed them, and then, with every mass set to 25 u, melted the middle of the stack at 5000 K, held it at 3200 K for 4.5 ps, cooled it to 1400 K in 9 ps and then to 100 K, and relaxed it. r²SCAN in VASP at 420 eV (PAW, Γ point, dipole correction) then relaxed it for up to 12 steps, towards 0.12 eV/Å. Atoms tagged 0 stayed where the potentials put them, and those tagged 2 moved as one body. A threshold shift is the vacuum step of a blank, which is the same stack with a layer of HfO₂, less this stack's. The learned potential is poor for open 4f shells, so it melted Y in place of Gd, and only the DFT relaxation tells the two apart. There Gd is trivalent, with its 4f electrons held in the core, so their levels are left out of the gap. Our DFT code has no PAW file of Eu, Gd or Yb with 4f in the core, so VASP calculated these cells. The undoped ones are our DFT code's.", "check_against_measurements": "This method missed its check: for six elements, differences between mean shifts were 0.32 V off, where 0.25 was allowed and predicting no change gives 0.44. That supports a large change's direction, and not its size. The other quantities are unchecked. Measured with Gd alone, in other stacks: about −0.35 V from a cap of unknown dose, though +0.11 V without the gate's silicon overlayer (Caraveo-Frescas et al., Applied Physics Letters, 2012). Measured with Ti alone, in other stacks: about +0.25 V for 1 nm of its oxide (Maeng et al., Applied Physics Letters 96, 082905, 2010).", "limits": "There is no silicon channel, gate metal or fixed charge, and the layer was put at the interface by hand. The potentials have no explicit long-range electrostatics. PET-MAD's energies favour large dipoles more than r²SCAN's do, so it probably exaggerates differences between layers. The slab's free faces can set its gap. The melt's height is fixed by an assumed volume for each oxide, which the added thickness mostly repeats.", "note": "This is one small glass. Its step scatters from glass to glass by 0.6 to 1.2 V, depending on the layer, so only the mean of many is a prediction. A state's shares are of its weight inside VASP's PAW spheres, and another division would give other shares.", "zero_of_the_shifts": "The blank only adds HfO₂ to HfO₂, which should shift nothing, yet its vacuum step lies 0.26 ± 0.05 V from that of the stack with no layer, for an unknown cause. So the zero of these shifts is unsure by about that much, and those from the blank were mostly more negative than the measured ones.", "threshold_shift_of_all_cells_V": {"mean": -0.309, "standard_error": 0.072, "cells": 126, "mean_from_the_stack_with_no_layer": -0.04}, "r2SCAN": {"vacuum_step_hafnia_less_silica_eV": -1.659, "slab_gap_eV": 3.357, "highest_filled_state_shares": {"O": 0.98, "Si": 0.01, "Hf": 0.0, "Gd": 0.0, "Ti": 0.0}, "lowest_empty_state_shares": {"O": 0.12, "Si": 0.0, "Hf": 0.02, "Gd": 0.02, "Ti": 0.84}, "threshold_shift_V": 0.708, "largest_force_left_eV_per_angstrom": 0.566, "dopants": {"Gd": {"effective_coordination_number": 5.29, "oxygen_bond_angstrom": 2.316, "share_of_its_oxygens_on_Si": 0.52, "share_of_its_oxygens_on_Hf": 0.38}, "Ti": {"effective_coordination_number": 4.34, "oxygen_bond_angstrom": 1.864, "share_of_its_oxygens_on_Si": 0.35, "share_of_its_oxygens_on_Hf": 0.35}}, "Si_O_Si_bridges": 41, "oxygens_on_one_Si": 14, "O_O_bonds": 0}, "structure_from_the_learned_potentials": {"cell_angstrom": [10.5, 10.5, 29.0], "elements": "O O O O Si O O Si O O O Si O O Si O O Si O O O O O O O O O O Si O Si O Si O O Si O Si O O O O Si O Si O O Si O O Si Si Si O O Si O O O O O Si Si O Si Si O Si Si Si O O O O O O O O O O Hf Hf Hf Hf Hf O Hf O O Hf Hf O O O O O O O O Hf O O O Hf Hf O Hf O O Hf Hf O Hf O O Hf O O O O O O Hf O O Hf Hf Hf O O Hf Hf Hf O Hf O O O O O O O O O O O O Gd O O O Gd O Ti O Ti O Gd O O Gd Ti O Ti O O", "tags": "0100001010110000100011001011011001110111011010101010100011111110001101102121212122212111221212222211221212211112222121111221121121112222111112211111111111111111111111", "positions_angstrom": [[1.927, 1.31, 7.616], [8.347, 9.541, 12.564], [3.949, 4.829, 5.845], [0.362, 1.265, 5.495], [1.901, 1.433, 5.983], [4.692, 8.739, 5.361], [9.244, 7.519, 14.819], [2.369, 4.428, 5.975], [7.805, 8.331, 18.056], [0.579, 6.617, 7.419], [8.765, 3.677, 13.374], [6.111, 5.342, 11.938], [9.398, 4.539, 7.196], [5.057, 4.369, 8.046], [8.849, 8.543, 6.041], [2.846, 0.21, 5.469], [1.2, 1.993, 15.175], [0.757, 1.27, 8.733], [10.086, 7.746, 5.32], [2.122, 8.178, 5.84], [10.011, 1.258, 11.993], [4.927, 6.524, 11.664], [7.41, 8.107, 5.408], [7.438, 3.297, 8.421], [5.34, 2.526, 9.952], [5.612, 6.641, 6.655], [4.746, 7.946, 9.51], [3.446, 8.567, 11.889], [5.364, 5.053, 6.615], [0.696, 3.645, 12.113], [0.946, 3.022, 16.393], [6.166, 9.104, 7.479], [8.04, 3.655, 6.944], [0.014, 5.18, 14.345], [0.172, 5.1, 9.527], [9.531, 8.867, 9.044], [9.86, 1.13, 7.928], [2.446, 1.344, 14.307], [4.503, 0.773, 11.901], [1.159, 1.975, 10.1], [2.357, 2.89, 5.422], [8.171, 9.427, 9.821], [10.101, 4.509, 12.924], [6.804, 4.389, 6.134], [0.851, 2.061, 11.756], [1.598, 4.3, 7.431], [6.069, 8.905, 11.603], [5.981, 8.136, 6.171], [7.015, 0.824, 11.202], [1.528, 5.65, 5.22], [5.441, 1.088, 10.679], [9.491, 1.085, 6.341], [6.069, 3.753, 9.212], [8.904, 10.156, 5.889], [3.611, 9.394, 7.667], [0.962, 7.053, 5.902], [2.799, 7.868, 16.351], [9.805, 7.546, 9.941], [9.86, 5.791, 11.913], [0.313, 9.908, 9.113], [6.446, 4.767, 10.453], [7.487, 9.751, 11.227], [4.796, 8.018, 11.101], [8.875, 8.168, 7.615], [4.966, 9.235, 8.558], [0.256, 5.11, 7.934], [7.255, 6.017, 12.811], [0.104, 6.334, 10.593], [3.306, 9.262, 6.067], [1.996, 7.769, 12.26], [5.215, 0.02, 9.464], [8.444, 2.309, 6.121], [2.596, 6.605, 23.718], [2.635, 7.946, 19.462], [2.592, 1.356, 23.721], [6.394, 1.082, 14.097], [6.094, 9.045, 23.776], [6.245, 5.992, 16.203], [4.341, 1.395, 21.766], [3.715, 5.601, 15.305], [9.594, 5.234, 22.246], [4.344, 2.649, 23.35], [0.845, 7.897, 23.348], [9.401, 4.237, 18.467], [7.843, 7.898, 23.348], [8.059, 0.292, 18.138], [0.804, 6.77, 19.606], [9.675, 0.167, 20.104], [7.843, 1.398, 21.765], [0.844, 2.647, 23.349], [0.957, 1.393, 19.594], [2.595, 9.046, 23.78], [9.9, 3.483, 16.624], [0.846, 4.119, 21.96], [0.84, 1.397, 21.764], [2.594, 3.797, 23.778], [9.593, 6.602, 23.718], [7.841, 6.648, 21.763], [4.253, 5.613, 17.946], [2.491, 9.127, 17.87], [6.092, 6.604, 23.718], [9.594, 3.793, 23.771], [4.908, 8.083, 17.76], [2.596, 10.484, 22.251], [9.594, 9.324, 18.439], [6.094, 1.356, 23.721], [6.094, 5.234, 22.247], [7.96, 5.583, 18.017], [9.512, 5.504, 20.135], [7.763, 6.94, 19.617], [4.139, 1.437, 19.644], [7.844, 9.371, 21.96], [6.094, 10.484, 22.25], [9.595, 9.042, 23.771], [6.095, 3.796, 23.775], [8.038, 1.543, 19.661], [4.342, 6.646, 21.761], [5.131, 4.572, 13.006], [9.58, 7.996, 19.932], [2.531, 0.214, 20.202], [6.074, 5.539, 19.94], [4.344, 4.119, 21.961], [4.344, 7.896, 23.348], [0.876, 10.411, 18.103], [6.39, 3.308, 16.163], [7.844, 2.649, 23.349], [6.179, 9.702, 18.217], [6.114, 4.469, 17.775], [4.344, 9.369, 21.961], [2.679, 5.497, 20.089], [2.713, 4.15, 18.481], [4.476, 6.914, 19.624], [9.596, 10.484, 22.248], [0.848, 9.37, 21.962], [2.594, 5.234, 22.248], [7.844, 4.12, 21.959], [6.1, 0.579, 19.917], [9.805, 2.662, 19.66], [7.475, 3.206, 18.752], [4.573, 3.059, 18.413], [0.789, 5.199, 18.357], [9.594, 1.352, 23.721], [0.843, 6.645, 21.764], [2.773, 10.274, 14.47], [5.825, 0.257, 16.52], [2.549, 2.747, 19.973], [2.063, 1.617, 12.737], [8.524, 1.399, 13.468], [0.551, 7.906, 17.85], [4.948, 7.639, 14.441], [6.078, 8.17, 19.949], [1.457, 6.264, 15.566], [1.996, 4.273, 16.377], [4.684, 6.979, 16.261], [1.464, 2.451, 17.847], [4.196, 6.073, 13.686], [1.593, 6.916, 10.945], [8.077, 5.659, 14.743], [4.05, 10.452, 18.286], [0.815, 8.64, 12.879], [4.702, 10.001, 13.593], [5.589, 1.78, 15.546], [2.426, 6.652, 13.388], [9.672, 8.934, 13.791], [9.587, 10.389, 14.732], [3.871, 1.995, 14.851]]}, "structure_after_r2SCAN": {"cell_angstrom": [10.5, 10.5, 29.0], "elements": "O O O O Si O O Si O O O Si O O Si O O Si O O O O O O O O O O Si O Si O Si O O Si O Si O O O O Si O Si O O Si O O Si Si Si O O Si O O O O O Si Si O Si Si O Si Si Si O O O O O O O O O O Hf Hf Hf Hf Hf O Hf O O Hf Hf O O O O O O O O Hf O O O Hf Hf O Hf O O Hf Hf O Hf O O Hf O O O O O O Hf O O Hf Hf Hf O O Hf Hf Hf O Hf O O O O O O O O O O O O Gd O O O Gd O Ti O Ti O Gd O O Gd Ti O Ti O O", "tags": "0100001010110000100011001011011001110111011010101010100011111110001101102121212122212111221212222211221212211112222121111221121121112222111112211111111111111111111111", "positions_angstrom": [[1.927, 1.31, 7.616], [8.422, 9.685, 12.702], [3.949, 4.829, 5.845], [0.362, 1.265, 5.495], [1.901, 1.433, 5.983], [4.692, 8.739, 5.361], [9.546, 7.456, 14.691], [2.369, 4.428, 5.975], [7.894, 8.74, 17.504], [0.579, 6.617, 7.419], [8.946, 3.69, 13.319], [6.184, 5.299, 11.876], [9.398, 4.539, 7.196], [5.057, 4.369, 8.046], [8.849, 8.543, 6.041], [2.846, 0.21, 5.469], [1.234, 2.253, 14.864], [0.757, 1.27, 8.733], [10.086, 7.746, 5.32], [2.122, 8.178, 5.84], [10.206, 1.226, 12.239], [5.095, 6.561, 11.608], [7.41, 8.107, 5.408], [7.438, 3.297, 8.421], [5.332, 2.526, 9.956], [5.612, 6.641, 6.655], [4.848, 7.95, 9.52], [3.526, 8.587, 11.83], [5.364, 5.053, 6.615], [0.796, 3.656, 11.994], [0.993, 3.396, 15.998], [6.166, 9.104, 7.479], [8.04, 3.655, 6.944], [0.208, 5.159, 14.234], [0.208, 5.084, 9.526], [9.581, 8.872, 9.026], [9.86, 1.13, 7.928], [2.616, 1.57, 14.182], [4.668, 0.759, 11.995], [1.138, 1.93, 10.111], [2.357, 2.89, 5.422], [8.314, 9.443, 9.919], [10.254, 4.544, 12.832], [6.804, 4.389, 6.134], [0.966, 2.063, 11.748], [1.598, 4.3, 7.431], [6.204, 8.948, 11.628], [5.981, 8.136, 6.171], [7.075, 0.845, 11.058], [1.528, 5.65, 5.22], [5.486, 1.086, 10.678], [9.491, 1.085, 6.341], [6.066, 3.736, 9.198], [8.904, 10.156, 5.889], [3.611, 9.394, 7.667], [0.962, 7.053, 5.902], [2.956, 8.067, 15.899], [9.853, 7.534, 9.878], [9.949, 5.831, 11.87], [0.367, 9.92, 9.079], [6.528, 4.756, 10.396], [7.603, 9.836, 11.29], [4.925, 8.078, 11.111], [8.875, 8.168, 7.615], [4.966, 9.235, 8.558], [0.256, 5.11, 7.934], [7.304, 5.88, 12.837], [0.178, 6.359, 10.536], [3.306, 9.262, 6.067], [2.085, 7.81, 12.177], [5.126, 0.022, 9.488], [8.444, 2.309, 6.121], [2.739, 7.028, 23.197], [2.743, 8.4, 18.881], [2.735, 1.779, 23.2], [6.672, 1.611, 13.772], [6.237, 9.468, 23.256], [6.38, 6.27, 15.997], [4.484, 1.818, 21.246], [3.965, 5.654, 15.129], [9.737, 5.657, 21.726], [4.487, 3.072, 22.83], [0.988, 8.32, 22.827], [9.55, 4.609, 18.127], [7.986, 8.321, 22.827], [8.154, 0.733, 17.545], [0.944, 7.246, 19.075], [9.794, 0.531, 19.526], [7.986, 1.821, 21.245], [0.987, 3.07, 22.828], [1.076, 1.726, 19.113], [2.738, 9.469, 23.259], [9.922, 3.772, 16.273], [0.988, 4.542, 21.439], [0.983, 1.82, 21.244], [2.737, 4.22, 23.257], [9.736, 7.025, 23.198], [7.984, 7.071, 21.243], [4.354, 5.993, 17.634], [2.697, 9.531, 17.217], [6.235, 7.027, 23.197], [9.737, 4.216, 23.251], [4.963, 8.511, 17.301], [2.739, 10.907, 21.731], [9.738, 9.737, 17.677], [6.237, 1.778, 23.2], [6.237, 5.657, 21.726], [8.182, 5.948, 17.566], [9.687, 5.953, 19.664], [7.923, 7.391, 19.082], [4.272, 1.831, 19.14], [7.986, 9.794, 21.44], [6.237, 10.907, 21.73], [9.738, 9.465, 23.251], [6.238, 4.219, 23.254], [8.187, 1.888, 19.154], [4.485, 7.068, 21.24], [5.073, 4.5, 12.789], [9.732, 8.437, 19.257], [2.689, 0.623, 19.7], [6.231, 5.972, 19.433], [4.487, 4.542, 21.44], [4.486, 8.319, 22.828], [1.062, 10.77, 17.592], [6.694, 3.68, 15.82], [7.987, 3.072, 22.828], [6.299, 10.086, 17.695], [6.236, 4.865, 17.483], [4.487, 9.792, 21.441], [2.736, 5.936, 19.603], [2.822, 4.534, 18.037], [4.572, 7.379, 19.145], [9.738, 10.907, 21.728], [0.991, 9.793, 21.441], [2.737, 5.657, 21.727], [7.986, 4.543, 21.438], [6.24, 0.968, 19.396], [9.935, 3.029, 19.267], [7.621, 3.623, 18.41], [4.703, 3.444, 17.912], [0.893, 5.668, 17.822], [9.737, 1.775, 23.2], [0.986, 7.068, 21.243], [2.957, 10.551, 14.662], [5.932, 0.4, 15.851], [2.697, 3.138, 19.489], [2.29, 1.667, 12.588], [8.901, 1.524, 13.853], [0.686, 8.26, 17.201], [5.012, 7.737, 14.117], [6.224, 8.58, 19.424], [1.297, 6.639, 15.447], [2.092, 4.585, 16.012], [4.765, 7.195, 15.894], [1.498, 2.836, 17.46], [4.212, 6.043, 13.464], [1.652, 6.99, 10.847], [8.228, 5.48, 14.745], [4.204, 10.899, 17.75], [0.94, 8.71, 12.868], [4.934, 10.082, 13.734], [5.772, 2.211, 15.143], [2.435, 6.64, 13.271], [9.826, 8.967, 13.824], [9.792, 10.212, 15.107], [3.978, 2.353, 14.655]]}, "run_times": ["melt and quench of 2 cells with the learned potential PET-MAD, 64 runs (166 atoms): 3,699 to 5,642 s each on 4 vCPUs (AMD EPYC).", "r²SCAN relaxation in VASP, 128 runs (166 atoms): 1,316 to 18,866 s each on 16 vCPUs (AMD EPYC, Intel Xeon).", "HSE06 single point in VASP, 4 runs (166 atoms): 1,279 to 2,992 s each on 16 vCPUs (AMD EPYC, Intel Xeon)."]}